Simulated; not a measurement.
{"formula": "Li4O(CO3)", "space_group": "Cm", "property": "refractive index and optical absorption", "method": {"name": "r²SCAN by independent particles, moved to HSE06's gap, without excitons, local fields, phonons or spin–orbit coupling", "program": "dft", "known_error": "In our tests on 54 crystals with direct gaps over 1.2 eV, it missed the refractive index measured below the gap by 3% on average, while Abbe numbers were about a quarter too high, and absorption near the edge was often only half the measured."}, "notes": ["Local fields, which are strong in a molecule or a molecular ion, would lower the index most along its bonds, and can halve the birefringence, though they hardly changed a carbonate's.", "The onsets share the error of HSE06's gap. In our tests on 19 crystals other than halides to which it gave over 6 eV, HSE06 missed the measured gap, mostly an edge of absorption, by 0.65 eV on average, and was usually too narrow.", "The remaining notes are on the crystal's structure and ground state.", "The gap in r²SCAN is typically 20 to 30% too narrow, by our tests."], "caution": "The crystal's structure or ground state is in some doubt; see the notes after the results.", "values": {"refractive_index_at_long_wavelengths": 1.55, "electronic_permittivity": 2.39, "refractive_index_at_589_nm": 1.56, "refractive_index_at_589_nm_by_polarisation": {"at 29° from c": 1.47, "along b": 1.6, "at 21° from a": 1.61}, "birefringence_at_long_wavelengths": 0.126, "birefringence_at_589_nm": 0.132, "abbe_number": 57, "onset_of_direct_absorption_at_1_per_μm_eV": 6.47, "onset_above_band_gap_eV": 0.28, "onset_of_direct_absorption_at_10_per_μm_eV": 7.23, "direct_absorption_at_589_nm_per_μm": 0, "efficiency_of_an_ideal_solar_cell_0.5_μm_thick_by_direct_absorption_percent": 0.0}, "structure": {"cell": {"a": 7.593, "b": 7.494, "c": 3.143, "beta": 97.19}, "sites": [["Li", "2a", 0, 0, 0], ["Li", "2a", 0.3066, 0, 0.0945], ["Li", "4b", 0.1468, 0.2445, 0.5672], ["C", "2a", 0.6043, 0, 0.9708], ["O", "2a", 0.1547, 0, 0.547], ["O", "2a", 0.7498, 0, 0.8045], ["O", "4b", 0.0278, 0.3511, 0.0435]], "relaxed_in": "r²SCAN", "starting_structure": "a calculated one from the Materials Project"}, "ground_state": {"method": "r²SCAN", "program": "dft", "energy_above_hull_meV_per_atom": 74, "magnetic_order": "none"}, "notes_on_the_results": {"notes": ["Every transition is moved up by 1.15 eV, which makes the least direct gap 6.20 eV, as in HSE06. That is also its band gap, to within 0.02 eV.", "The transition across r²SCAN's least direct gap, at Γ, is weak: its Kane energy 2|p|²/m is 0.16 eV, as a mean over polarisations. The first transition at that point whose mean Kane energy is 1 eV or more lies 2.08 eV higher.", "Some polarisation reaches 1 per μm at 6.29 eV, and at 6.51 eV all of them do, a spread of 0.22 eV. The first polarisation lies nearly perpendicular to the ab plane and the last along b, 90° apart.", "Up to 13 eV, the mean ε₂, smoothed by 0.1 eV, has peaks of 0.77 at 7.4 eV, 5.3 at 9.1 eV and 2.2 at 10.9 eV.", "The remaining notes are on the crystal's structure and ground state.", "Learned potentials relaxed some other structures of this formula and put them higher, and DFT didn't calculate them, so one may still be lower."]}, "run_times": {"this_property": ["HSE06 single point with band energies (9 atoms, 75 k-points, bands at 5 k-points): 13 s on 16 vCPUs (Intel Xeon).", "r²SCAN single point with independent-particle optics (9 atoms, 192 k-points, 96-point k-mesh for the optics, 43 bands, k·p interpolation between the k-points): 27 s on 4 vCPUs (Intel Xeon).", "r²SCAN single point with independent-particle optics (9 atoms, 192 k-points, 1 k-point for the optics, 16 empty bands): 10 s on 4 vCPUs (Intel Xeon).", "Together these used 5.9 vCPU-minutes."]}}